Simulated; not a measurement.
{"formula": "Y6PtZn5", "space_group": "Cmmm", "property": "relaxed structure and formation energy", "method": {"name": "r²SCAN", "program": "dft", "known_error": "On alloys and other crystals with few anions or none in our tests, it missed measured formation enthalpies by 0.05 eV per atom and volumes by 1.5% on average. Its competing phases and elements may have used any of our builds. Put on one zero, their energies agreed within 0.13 meV per atom in nine of ten, but about one magnetic run in fifty ended in another state."}, "notes": ["A learned potential took the relaxation's first steps, and DFT finished it. No distortion of lower symmetry was looked for, except any that an order of spins or orbitals brings, so the crystal may be unstable against one.", "The values with spin–orbit coupling rest on a further run, with no atom moved. All the others leave it out.", "The hull is built from a list of measured and predicted phases of these elements, in the same method. Most of those were relaxed by a learned potential and then loosely by DFT, which in a few left the potential's cell as it was.", "In our tests the cohesive energies of 22 transition metals missed by 0.4 eV per atom on average, and a compound carries its elements' errors in proportion.", "The states at the Fermi level are averaged over about 0.1 eV.", "A label such as Y1 counts that element's sites, in the structure's order.", "The formation energy is relative to hcp Y (ferromagnetic in r²SCAN, unlike the real metal; the moments lower that metal by about 40 meV per Y atom), fcc Pt and hcp Zn.", "Our list of phases has no other structure of this formula, so none was compared."], "structure": {"cell": {"a": 5.015, "b": 15.05, "c": 7.083}, "sites": [["Y", "4k", 0, 0, 0.2435], ["Y", "8n", 0, 0.3367, 0.2476], ["Pt", "2b", 0.5, 0, 0], ["Zn", "2c", 0.5, 0, 0.5], ["Zn", "4i", 0, 0.1744, 0], ["Zn", "4j", 0, 0.1687, 0.5]], "relaxed_in": "r²SCAN", "before_relaxation": {"source": "a calculated one from the Alexandria database", "space_group": "Cmmm", "cell": {"a": 5.04, "b": 15.118, "c": 7.119}, "sites": [["Y", "4k", 0, 0, 0.2439], ["Y", "8n", 0, 0.3364, 0.2483], ["Pt", "2b", 0.5, 0, 0], ["Zn", "2c", 0.5, 0, 0.5], ["Zn", "4i", 0, 0.1743, 0], ["Zn", "4j", 0, 0.1684, 0.5]]}}, "values": {"formation_energy_eV_per_atom": -0.551, "energy_above_hull_meV_per_atom": 4, "cohesive_energy_eV_per_atom": 3.7, "band_gap_eV": 0.0, "states_at_fermi_level_per_eV_per_atom": 0.69, "unenhanced_sommerfeld_coefficient_mJ_per_K2_per_mol_of_atoms": 1.64, "density_g_per_cm3": 6.56, "volume_Å3_per_atom": 22.28, "magnetic_order": "none", "formation_energy_with_spin_orbit_eV_per_atom": -0.548, "band_gap_with_spin_orbit_eV": 0.0, "states_at_fermi_level_with_spin_orbit_per_eV_per_atom": 0.68, "dimensions_of_bonding": 3, "is_polar": false, "nearest_neighbours_Å": {"Y–Zn": 3.01, "Y–Pt": 3.02}, "neighbours": {"Y1": "2 Pt at 3.04 Å, 6 Zn (2 at 3.10, 2 at 3.12 and 2 at 3.14 Å) and 6 Y (1 at 3.45, 4 at 3.51 and 1 at 3.63 Å)", "Y2": "7 Zn at 3.01 to 3.10 Å, 1 Pt at 3.02 Å and 6 Y (3 at 3.51, 1 at 3.58 and 2 at 3.62 Å)", "Pt": "8 Y (4 at 3.02 and 4 at 3.04 Å) [cube]", "Zn1": "8 Y (4 at 3.04 and 4 at 3.10 Å)", "Zn2": "8 Y (2 at 3.01, 4 at 3.06 and 2 at 3.14 Å)", "Zn3": "8 Y (4 at 3.08, 2 at 3.10 and 2 at 3.12 Å)"}, "shortest_distances_of_other_pairs_Å": {"Zn–Zn": 3.39, "Pt–Zn": 3.54}, "lowest_mixture_of_other_formulas": [{"formula": "YZn", "space_group": "Pm-3m", "share_of_atoms": 0.5, "formation_energy_eV_per_atom": -0.385, "structure_is_from": "the Materials Project"}, {"formula": "Y2Pt", "space_group": "Pnma", "share_of_atoms": 0.25, "formation_energy_eV_per_atom": -0.998, "structure_is_from": "the Materials Project"}, {"formula": "YZn2", "space_group": "Imma", "share_of_atoms": 0.25, "formation_energy_eV_per_atom": -0.453, "structure_is_by_analogy": true}], "energy_above_that_mixture_meV_per_atom": 4}, "notes_on_the_results": {"notes": ["The relaxed crystal is itself among the listed phases, one from Alexandria.", "No lower state came from starting with parallel or opposed spins."]}, "run_times": {"relaxation_and_ground_state": ["The learned potential PET-MAD, first guess at the structure, which DFT may not use (12 atoms): 10 s on 4 vCPUs (AMD EPYC).", "r²SCAN single point, 10 runs (12 atoms): from 15 s (144 k-points, light settings) to 38 s (144 k-points, spin-polarised, light settings) on 4 vCPUs (AMD EPYC), summing to 4.6 min.", "r²SCAN single point, 3 runs (spin-polarised, light settings): from 15 s (24 atoms, 80 k-points) to 21 s (24 atoms, 72 k-points) on 16 vCPUs (AMD EPYC), summing to 51 s.", "r²SCAN relaxation, 2 runs (12 atoms, 4 steps): 12 s (144 k-points) and 22 s (320 k-points) on 16 vCPUs (AMD EPYC).", "r²SCAN single point with band energies (12 atoms, 162 k-points, bands at 190 k-points): 14 s on 16 vCPUs (AMD EPYC).", "r²SCAN single point with density of states (12 atoms, 72 k-points, 576-point k-mesh for the density of states): 13 s on 16 vCPUs (AMD EPYC).", "r²SCAN+SOC single point with density of states (12 atoms, 72 k-points, 576-point k-mesh for the density of states): 30 s on 16 vCPUs (AMD EPYC).", "Together these used 57 vCPU-minutes."]}}